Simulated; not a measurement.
{"formula": "NbOBr2", "space_group": "C2", "property": "effective masses", "method": {"name": "r²SCAN+rVV10 without spin–orbit coupling or phonons, as the bare bands' conductivity masses, averaged over each edge's carriers at 300 K", "program": "The DFT code and BoltzTraP2 26.3.1", "known_error": "We have no test on bands as narrow as its holes', whose masses depend strongly on the functional, and whose real carriers often hop as small polarons, while in our tests the electrons' masses of 12 semiconductors were 8% off HSE06's."}, "notes": ["The layers lie in the bc plane.", "A carrier's mass is the harmonic mean over directions.", "The distance to the next band is the least at one k-point, among the states within 0.1 eV of the edge.", "Coordinates of k are in the reciprocal axes of the conventional cell."], "caution": "Some of these results are doubtful; see the notes after them.", "values": {"electron_mass_mₑ": 1.0, "electron_masses_by_direction_mₑ": {"along b": 0.48, "at 3° from c": 1.3, "at 3° from the normal to the bc plane": 11}, "electron_mass_within_layers_mₑ": 0.69, "electron_density_of_states_mass_mₑ": 1.7, "effective_density_of_conduction_states_at_300_K_per_cm3": 5.6e+19, "conduction_bottom_at": "zone-boundary point k = (1, 0, −0.5)", "distance_to_the_next_conduction_band_eV": 0.31, "hole_mass_mₑ": 7.5, "hole_masses_by_direction_mₑ": {"at 3° from c": 4.9, "at 3° from the normal to the bc plane": 6.0, "along b": 32}, "hole_mass_within_layers_mₑ": 8.5, "hole_density_of_states_mass_mₑ": 14, "effective_density_of_valence_states_at_300_K_per_cm3": 1.4e+21, "valence_top_at": "near k = (1, 0.33, 0)", "distance_to_the_next_valence_band_eV": 1.16}, "structure": {"cell": {"a": 13.946, "b": 3.874, "c": 7.015, "beta": 105.41}, "sites": [["Nb", "4c", 0.0004, 0, 0.2858], ["O", "4c", 0.001, 0.5308, 0.2789], ["Br", "4c", 0.1323, 0.0418, 0.0688], ["Br", "4c", 0.1557, 0.0362, 0.584]], "relaxed_in": "r²SCAN+rVV10", "starting_structure": "a calculated one from the Materials Project"}, "ground_state": {"method": "r²SCAN+rVV10", "program": "dft", "energy_above_hull_meV_per_atom": 0, "magnetic_order": "none"}, "notes_on_the_results": {"notes": ["HSE06 puts the valence top at zone-boundary point k = (1, 0, 0), so the holes' masses may differ from these.", "The remaining notes are on the crystal's structure and ground state.", "At its size, the gap in r²SCAN+rVV10 is typically 20 to 40% too narrow, by our tests, and can be under half the real one."]}, "run_times": {"this_property": ["r²SCAN+rVV10 single point with band energies, 2 runs (8 atoms, 60 k-points): 7 s (bands at 1 k-point) and 20 s (bands at 86 k-points) on 4 vCPUs (AMD EPYC).", "r²SCAN+rVV10 single point with band energies, 4 runs (8 atoms, 60 k-points): from 11 s (bands at 292 k-points) to 16 s (bands at 320 k-points) on 16 vCPUs (AMD EPYC), summing to 50 s.", "BoltzTraP2, band interpolation and Boltzmann transport (8 atoms, 3 bands, 597 irreducible k-points): 6 s on 4 vCPUs (Intel Xeon).", "Together these used 16 vCPU-minutes."]}}